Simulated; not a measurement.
{"formula": "BaLaAgTe2S", "space_group": "Cmcm", "property": "refractive index and optical absorption", "method": {"name": "r²SCAN+rVV10 by independent particles, moved to HSE06's gap, without excitons, local fields, phonons or spin–orbit coupling", "program": "dft", "known_error": "In our tests on 54 crystals with direct gaps over 1.2 eV, it missed the refractive index measured below the gap by 3% on average, while Abbe numbers were about a quarter too high, and absorption near the edge was often only half the measured."}, "notes": ["If p, d or f levels of Te form a band edge, spin–orbit coupling mixes them, which can brighten a weak or forbidden transition, though not one that parity forbids, and can shrink the spread between polarisations. r²SCAN+rVV10 misplaces the f levels of La, so the transitions from or to them are unreliable.", "The onsets share the error of HSE06's gap. In our tests on 80 compounds of Cu or Ag, HSE06 missed the measured gap by 0.35 eV on average, and was usually too narrow.", "Coordinates of k are in the reciprocal axes of the conventional cell.", "The remaining notes are on the crystal's structure and ground state.", "r²SCAN+rVV10 puts Cu's and Ag's filled d levels too high, so such a compound's gap is typically 0.6 to 1.1 eV too narrow, and can close.", "With spin–orbit coupling a gap in r²SCAN+rVV10 is usually too narrow, so it needn't be nearer the real one than the gap without."], "caution": "Some of these results are doubtful; see the notes after them.", "structure": {"cell": {"a": 4.518, "b": 14.862, "c": 11.006}, "sites": [["Ag", "4c", 0, 0.4775, 0.25], ["Ba", "4c", 0, 0.7263, 0.25], ["La", "4a", 0, 0, 0], ["Te", "8f", 0, 0.3527, 0.0604], ["S", "4c", 0, 0.07, 0.25]], "relaxed_in": "r²SCAN+rVV10", "starting_structure": "a calculated one from the Open Quantum Materials Database"}, "values": {"refractive_index_at_long_wavelengths": 2.7, "electronic_permittivity": 7.28, "refractive_index_at_589_nm": 3.05, "refractive_index_at_589_nm_by_polarisation": {"along a": 3.09, "along b": 3.09, "along c": 2.96}, "birefringence_at_long_wavelengths": 0.061, "birefringence_at_589_nm": 0.132, "abbe_number": null, "onset_of_direct_absorption_at_1_per_μm_eV": 2.23, "onset_above_band_gap_eV": 0.6, "onset_of_direct_absorption_at_10_per_μm_eV": 2.9, "direct_absorption_at_589_nm_per_μm": 0.075, "efficiency_of_an_ideal_solar_cell_0.5_μm_thick_by_direct_absorption_percent": 12.3}, "ground_state": {"method": "r²SCAN+rVV10", "program": "dft", "energy_above_hull_meV_per_atom": 20, "magnetic_order": "none"}, "notes_on_the_results": {"notes": ["Every transition is moved up by 0.37 eV, which makes the least direct gap 2.10 eV, as in HSE06. The band gap in HSE06 is 1.63 eV, and without phonons nothing is absorbed between the two.", "The transition across r²SCAN+rVV10's least direct gap, at a point near k = (0, 0.67, 0), is weak: its Kane energy 2|p|²/m is 0.08 eV, as a mean over polarisations (0.00 along a, 0.00 along b and 0.25 along c). The first transition at that point whose mean Kane energy is 1 eV or more lies 0.92 eV higher.", "Some polarisation reaches 1 per μm at 2.20 eV, and at 2.48 eV all of them do, a spread of 0.27 eV. By axis, it is first reached at 2.20 eV along a, 2.31 eV along b and 2.48 eV along c.", "Up to 9 eV, the mean ε₂, smoothed, has a peak of 9.7 at 4.0 eV.", "Light of 589 nm lies above the direct gap, so the index there is the real part of a complex one, which we haven't tested and which can change fast with the wavelength. The mean index rises by 0.3337 from 656 to 486 nm, for an Abbe number of 6.1, which doesn't count, since the crystal absorbs at or near those wavelengths.", "Sunlight (AM1.5G) offers 24.6 mA/cm² above the band gap of 1.63 eV, of which a film 500 nm thick on a mirror, with no reflection at its front, absorbs 10.2 by direct transitions. With only the radiative loss of a perfect absorber with that gap, a film's efficiency would be 12.3%. With so indirect a gap a real film also absorbs with a phonon's help, as silicon does, and could be far more efficient.", "Spin–orbit coupling, which is left out, narrows the least direct gap by 0.11 eV, and may move the onsets by as much."]}, "run_times": {"this_property": ["HSE06 single point with band energies (12 atoms, 48 k-points, bands at 2 k-points): 51 s on 16 vCPUs (AMD EPYC).", "r²SCAN+rVV10 single point with independent-particle optics, 2 runs (12 atoms, 48 k-points): 45 s (1 k-point for the optics, 58 empty bands) and 10 min (99 empty bands) on 4 vCPUs (AMD EPYC).", "Together these used 58 vCPU-minutes."]}}